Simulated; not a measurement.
{"formula": "Ti3Zn2Al", "space_group": "P4/mmm", "property": "magnetic moments under pressure", "method": {"name": "r²SCAN, from cells of slightly less and more volume with the shape and atoms relaxed, at 0 K", "program": "dft", "known_error": "In our tests of r²SCAN on three strongly magnetic metals, the net moment's fall with pressure was within 12% of the measured one in two of them, but three times too small in YFe₂, and in 29 crystals whose d ln m/d ln V was 1 or more, another meta-GGA found no magnetic order in half, and typically differed by a factor of two in the rest."}, "notes": ["The remaining notes are on the crystal's structure and ground state.", "r²SCAN can give a metal moments that are too large, or that the real one lacks, and can choose the wrong order."], "caution": "The crystal's structure or ground state is in some doubt; see the notes after the results.", "structure": {"cell": {"a": 2.799, "c": 11.959}, "sites": [["Ti", "1a", 0, 0, 0], ["Ti", "2g", 0, 0, 0.3267], ["Zn", "2h", 0.5, 0.5, 0.1636], ["Al", "1d", 0.5, 0.5, 0.5]], "relaxed_in": "r²SCAN", "starting_structure": "a calculated one from the Open Quantum Materials Database"}, "values": {"log_moment_slope_with_log_volume": 1.11, "hydrostatic_bulk_modulus_GPa": 115}, "ground_state": {"method": "r²SCAN", "program": "dft", "energy_above_hull_meV_per_atom": 1, "magnetic_order": "antiferromagnetic", "kind_of_order_is_decided_in_this_method": false}, "notes_on_the_results": {"notes": ["With 2% less and more volume (steps of 0.02 in ln V), and the shape and atoms relaxed, in the same magnetic order, the pressure changes by +2.40 and −2.21 GPa, which is a bulk modulus of 115 GPa. Each 1% of volume changes a by 0.34% and c by 0.31%.", "The integral of the spin density's size, which is 0.47 μB per atom, changes by −2.22% when squeezed and by +2.21% when stretched, so d ln m/d ln V is 1.11.", "The remaining notes are on the crystal's structure and ground state.", "The magnetic order is undecided, since the lowest states are too close to rank with confidence.", "In its magnetic order, a distortion strains the crystal by up to 0.4% and shifts atoms by up to 0.02 Å, which is averaged out in the structure that is given."]}, "run_times": {"this_property": ["r²SCAN relaxation in a fixed cell, 8 runs (24 atoms, 234 k-points, spin-polarised): from 52 s to 1.7 min (both of those: 3 steps) on 16 vCPUs, summing to 9.4 min."]}}